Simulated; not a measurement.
{"formula": "MnPtRhO6", "space_group": "P-31c", "property": "plasma frequency and Fermi velocity", "method": {"name": "r²SCAN", "program": "The DFT code and BoltzTraP2 26.3.1", "known_error": "In our tests on 28 metals, its plasma frequencies missed the measured ones by 13% in the median and were mostly too high, most of all in the magnets Fe and FeSn, at 1.7 and 2.6 times the measured."}, "notes": ["BoltzTraP2 interpolated the bands from 1736 irreducible k-points. The sums over the Fermi surface are at 300 K, without spin–orbit coupling. The plasma frequency is Drude's, unscreened. All electrons are taken to have one mean free path λ, which isn't calculated. Correlations that make electrons heavier are left out.", "These are the figures of the magnetic order that is given, and can change much with that order.", "The remaining notes are on the crystal's structure and ground state.", "Without a U, r²SCAN can turn an insulating oxide or halide with moments into a metal.", "The magnetic orders were compared without spin–orbit coupling, which is strong on Rh, and can change which is lowest.", "r²SCAN can give a metal moments that are too large, or that the real one lacks, and can choose the wrong order."], "caution": "The crystal's structure or ground state is in some doubt; see the notes after the results.", "structure": {"cell": {"a": 4.975, "c": 8.348}, "sites": [["Mn", "2b", 0, 0, 0], ["Pt", "2c", "1/3", "2/3", 0.25], ["Rh", "2d", "2/3", "1/3", 0.25], ["O", "12i", 0.0019, 0.3331, 0.6197]], "relaxed_in": "r²SCAN", "starting_structure": "a calculated one from the Alexandria database"}, "values": {"plasma_frequency_eV": 0.98, "rms_fermi_velocity_1e5_m_per_s": 1.08, "resistivity_times_mean_free_path_1e-16_ohm_m2": 58.6, "lowest_plasma_frequency_eV": 0.96, "highest_plasma_frequency_eV": 0.99, "resistivity_times_mean_free_path_along_best_axis_1e-16_ohm_m2": 58.3, "resistivity_times_mean_free_path_along_worst_axis_1e-16_ohm_m2": 59.4, "spin_polarisation_of_current_percent": -99}, "ground_state": {"method": "r²SCAN", "program": "dft", "energy_above_hull_meV_per_atom": 169, "magnetic_order": "ferrimagnetic"}, "notes_on_the_results": {"notes": ["The plasma frequency is 0.99 eV in the ab plane and 0.96 along c, with a root mean square of 0.98.", "The resistivity times λ is 58.3 × 10⁻¹⁶ Ω m² in the ab plane and 59.4 along c, with a harmonic mean of 58.6.", "The mean plasma frequency is 0.06 eV for the majority spin and 0.98 eV for the minority spin, which add in squares. In these sums the two spins have 0.00 and 0.31 states per eV and atom. With one relaxation time, the current's spin polarisation is 99%, in favour of the minority spin.", "The remaining notes are on the crystal's structure and ground state.", "The Mn ions lie on a symmetry axis and, by a rough count from the net moment, may have their d level partly filled. Uniform strains that split it led to no clearly lower state, but no run started from a Jahn–Teller distortion that alternates from ion to ion. So r²SCAN could have missed a gap that needs such a distortion, or an order of the orbitals or charges."]}, "run_times": {"this_property": ["r²SCAN single point with band energies, 9 runs (18 atoms, 600 k-points, spin-polarised): from 16 s (bands at 78 k-points) to 1.7 min (bands at 320 k-points) on 16 vCPUs, summing to 7.0 min.", "BoltzTraP2, band interpolation and Boltzmann transport, 4 runs (18 atoms, 10 bands): from 5 s (78 irreducible k-points) to 18 s (1,736 irreducible k-points) on 4 vCPUs (AMD EPYC), summing to 34 s.", "Together these used 1.9 vCPU-hours."]}}